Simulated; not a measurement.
{"formula": "K2TiO2S", "space_group": "C2/c", "property": "Bader charges", "method": {"name": "r²SCAN, with Bader's analysis of the density", "program": "our DFT code", "known_error": "In our tests on over 100 crystals, our DFT code's and VASP's mean charges of an element differed by 0.01 e in the median, and by about 0.3 e at most, in perchlorates, where our DFT code's match a calculation with all the electrons."}, "notes": ["A Bader charge is not an oxidation state: in a salt it's usually smaller, and in an alloy it also counts how the atoms share the space.", "Our own script averages the atoms' charges, and gives any maximum of the density on a bond between two like atoms of a non-metal or metalloid to those atoms.", "The remaining notes are on the crystal's structure and ground state.", "The gap in r²SCAN is typically 20 to 30% too narrow, by our tests."], "values": {"mean_charges_e": {"K": 0.83, "Ti": 2.14, "O": -1.26, "S": -1.28}, "mean_basin_volumes_Å3": {"K": 19.9, "Ti": 8.1, "O": 16.3, "S": 34.4}}, "structure": {"cell": {"a": 10.14, "b": 8.323, "c": 5.45, "beta": 90.12}, "sites": [["K", "8f", 0.1753, 0.1619, 0.2561], ["Ti", "4e", 0, 0.5615, 0.25], ["O", "8f", 0.1223, 0.4794, 0.4781], ["S", "4e", 0, 0.8362, 0.25]], "relaxed_in": "r²SCAN", "starting_structure": "a calculated one, made by putting other elements into a structure from the Materials Project or the Crystallography Open Database and relaxing it with the learned potential PET-OMat"}, "ground_state": {"method": "r²SCAN", "program": "our DFT code", "energy_above_hull_meV_per_atom": 0, "magnetic_order": "none"}, "run_times": {"this_property": ["Our DFT code, r²SCAN single point with Bader charges (12 atoms, 180 k-points): 36 s on 4 vCPUs (Intel Xeon)."]}}